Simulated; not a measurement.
{"formula": "Nd(SO4)(OH)", "space_group": "P2_1/c", "property": "point defect", "of": {"defect": "interstitial Li"}, "method": {"name": "r²SCAN supercell at one k-point, searched from several starting structures in PBEsol, corrected for its size, and set against HSE06's band edges", "program": "VASP 6.6.1, with our DFT code for the band edges and the permittivity, and pydefect 0.10.1 for the correction"}, "notes": ["Charges from +1 to −1 were calculated, in a supercell of 128 atoms whose images lie 9.6 Å apart. There, at one mean-value k-point, away from Γ, VASP relaxed seven defect structures with PBEsol, and then, with r²SCAN, the best at each charge that the defect held. A relaxation stops, often at its first step in the second functional, once it is predicted to gain under 4 meV more in the first or 8 meV in the second, and that gain is counted. One that runs out of steps may have up to 50 meV left. The size correction (after Kumagai and Oba) uses a static permittivity of 7.7 to 10.5 by axis.", "Only its likeliest places were calculated, so a lower one may have been missed. Only the nearest neighbours are listed, so longer bonds may be left out.", "The remaining notes are on the crystal's structure and ground state.", "Nd is calculated as trivalent, with its 4f electrons held in the core, so their moment and levels are left out. Its PAW file is pslibrary's, regenerated with an added f projector that was set by agreement with VASP.", "The gap in r²SCAN is usually too narrow, but the 4f levels that are left out, above all Pr's and Tb's, can really lie inside a wide gap, and make the real one narrower still."], "caution": "Some of these results are doubtful; see the notes after them.", "values": {"stable_charges": null, "transition_levels": null, "formation_energy_with_fermi_level_at_valence_band_top_eV": null, "formation_energy_with_fermi_level_in_mid_gap_eV": null}, "structure": {"cell": {"a": 4.491, "b": 12.491, "c": 7.043, "beta": 111.34}, "sites": [["Nd", "4e", 0.1642, 0.0644, 0.3019], ["H", "4e", 0.2101, 0.6543, 0.9742], ["S", "4e", 0.4052, 0.1455, 0.8869], ["O", "4e", 0.198, 0.0687, 0.9488], ["O", "4e", 0.2278, 0.2455, 0.8185], ["O", "4e", 0.2363, 0.5852, 0.0413], ["O", "4e", 0.3014, 0.6654, 0.4386], ["O", "4e", 0.4717, 0.0963, 0.7157]], "relaxed_in": "r²SCAN", "starting_structure": "a measured one from the Crystallography Open Database"}, "ground_state": {"method": "r²SCAN", "program": "our DFT code", "energy_above_hull_meV_per_atom": 0, "magnetic_order_without_4f_moments": "none"}, "notes_on_the_results": {"notes": ["The band edges are HSE06's, by our DFT code, 7.4 eV apart. Aligned by the mean electrostatic potential, HSE06's valence-band top lies 0.83 eV below r²SCAN's, and its conduction-band bottom 0.35 eV above r²SCAN's, whose gap is 6.21 eV with the supercell's settings. The 4f electrons of Nd are held in the core, so any band edge, level or trapping that they would bring is left out. Unless it is said below, a deep level stays put while those edges move, so its depth changes by that edge's shift.", "The defect's levels aren't settled, since at a charge of −1 a run didn't finish or didn't settle.", "The study goes on without counting those runs of the defect, so none of the numbers below is settled. As the Fermi level rises through the gap, the defect's charge goes from +1 to 0. (+1/0) lies 5.63 eV above the valence-band top and 1.75 eV below the conduction-band bottom: its electron traps itself on and around one O (one with 1 Li, 2 Nd and 1 S neighbours). That comes from the closed shell's own orbital, counted from the band edge, which avoids the self-interaction that spreads such a carrier. This level moves with that edge, so HSE06's shift is no part of its depth. In our tests an electron that spreads this far over its neighbours came out up to 1 eV deeper than in HSE06, where that charge often wasn't stable. A missing state could only deepen the donor level.", "At a charge of +1, it has 4 O at 1.93 to 2.16 Å and 1 H at 2.10 Å. At a charge of 0 the defect has the trapped electron. 30% of its orbital is on one O, with 32% in all on two more O and 26% on one S nearby. The first O's bond to S, of 1.48 Å, lengthens by 0.27 Å, its bond to Li, of 2.38 Å, lengthens by 0.70 Å, and its 2 bonds to Nd, of 2.67 to 2.81 Å, shorten by 0.23 Å. At another O, the angle between its two bonds closes from 155° to 144°.", "Formation energy, not settled: 1.07 eV with the Fermi level in mid-gap (−2.62 eV at the valence-band top and 3.01 eV at the conduction-band bottom), under the conditions of growth that favour the defect most, with a chemical potential, counted from the element at 0 K, of −2.74 eV for Li, in equilibrium with H₂ gas at 1000 K and 1 bar, solid Nd₂O₂(SO₄) (structure by analogy) and solid Li₂SO₄ from the Materials Project. Where the energy is below zero, the defect would form until it had moved the Fermi level.", "At a charge of 0 the defect can capture a hole from the valence-band top, which frees 5.63 eV. Its luminescence isn't settled, since its levels aren't, so these numbers are only for information. The atoms then move, by 6.4 amu^½ Å in mass-weighted distance, and give 3.89 eV to phonons, so the emission peaks at 1.74 eV. Of that relaxation, 0.36 eV is the correction for the cell's size, mostly for the ions' polarisation beyond it. The motion and its forces are only those within the cell. By the forces that set off that motion, the phonons' mean energy is 56 meV, and so the Huang–Rhys factor is 70. That makes the band 1.10 eV wide at half its height in the cold, and 1.23 eV at 300 K. The two states' parabolas cross 0.20 eV up, which is the classical barrier to capture without light. Any error in HSE06's gap passes into these energies.", "At a charge of −1 at least one starting structure didn't settle, or rearranged the whole cell, and is left out."], "on_the_method": {"known_error": "This sort of defect wasn't checked systematically, but donors' levels deeper than 0.1 eV were 0.4 eV from measured ones on average, and anion vacancies' 0.6 eV; formation energies were 0.5 eV off for Schottky and Frenkel pairs, nearly all in halides, and a like calculation of neutral oxygen vacancies was 0.8 eV off."}}, "run_times": {"this_property": ["Our DFT code, r²SCAN single point (32 atoms, 24 k-points): 28 s on 4 vCPUs (Intel Xeon).", "Our DFT code, HSE06 single point with band energies (32 atoms, 12 k-points, bands at 4 k-points): 2.2 min on 16 vCPUs (Intel Xeon).", "Our DFT code, r²SCAN single point with band energies (32 atoms, 56 k-points, bands at 4 k-points): 10 s on 16 vCPUs (Intel Xeon).", "Our DFT code, r²SCAN DFPT Γ-point phonons, permittivity and Born charges with their ground state (32 atoms, 24 k-points): 18 min on 16 vCPUs (Intel Xeon).", "pydefect, finite-size charge corrections, 11 runs: 2 to 9 s each on 4 vCPUs (AMD EPYC), summing to 37 s.", "Its runs, timed or not, include those on the perfect crystal, and any on an element, but not those behind its hull of competing phases."]}}